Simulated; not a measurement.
{"formula": "Hf2AlC", "space_group": "R-3m", "property": "orbital make-up of the electronic states", "method": {"name": "r²SCAN, with Löwdin's projections of the states", "program": "our DFT code", "known_error": "In our tests on 61 crystals, our DFT code and VASP agreed within 0.05 eV on a centre and 1 point on a share nine times in ten, but another choice of orbitals often changes a share by 10 to 60% of itself, and typically moves a centre by 0.1 eV, or by 0.3 for an early metal's d and 0.7 for a metal's p."}, "notes": ["Our DFT code projects the states on free atoms' orbitals, made orthogonal by Löwdin's method, and our own script averages over energy, so counts and shares are approximate.", "A shell's centre is the mean energy of the middle 80% of its filled states, over all its element's atoms, and its marks are the means around their 10% and 90% points. Its count includes its share of the bonds, so a formally empty shell has one too.", "Energies are from the Fermi level, and states are counted down to −17 eV. A shell may have gaps between its marks, so its centre is a mean and needn't be a level. Weight in a distant band can pull a mark far out, and the centre too.", "Densities of states are of both spins, and are converged to about 5%, except beside narrow peaks and in dips. Those at the Fermi level are averaged over about 0.1 eV, so beside a steep edge they take in its tail.", "The rest of the states lies in shells that aren't named, such as most elements' outer s, or in no orbital, as between the atoms. Most metals' empty p shells aren't projected on, so their neighbours' counts and shares take in part of that weight.", "These states are calculated without spin–orbit coupling, which would split Hf 5d."], "caution": "The crystal's structure or ground state is in some doubt; see the notes after the results.", "values": {"filled_shells": {"Hf 5d": {"electrons_per_atom": 2.9, "centre_eV": -2.86, "lower_mark_eV": null, "upper_mark_eV": -0.6}, "Al 3p": {"electrons_per_atom": 2.3, "centre_eV": -2.47, "lower_mark_eV": -6.2, "upper_mark_eV": -0.6}, "C 2p": {"electrons_per_atom": 3.3, "centre_eV": -3.6, "lower_mark_eV": -5.3, "upper_mark_eV": -2.3}}, "states_at_the_fermi_level_per_eV_per_atom": 0.24, "mean_states_per_eV_per_atom_in_ranges_from_the_fermi_level": {"−1.5 to 0 eV": 0.43, "−0.3 to 0 eV": 0.28, "0 to 0.3 eV": 0.24, "0 to 1.5 eV": 0.38}, "shares_at_the_fermi_level_percent": {"Hf 5d": 69, "Al 3p": 19, "C 2p": 5, "the rest": 7}, "states_at_the_fermi_level_per_eV_per_atom_of_its_element": {"Hf 5d": 0.34, "Al 3p": 0.19, "C 2p": 0.052}}, "structure": {"cell": {"a": 3.264, "c": 21.498}, "sites": [["Hf", "6c", 0, 0, 0.2248], ["Al", "3a", 0, 0, 0], ["C", "3b", 0, 0, 0.5]], "relaxed_in": "r²SCAN", "starting_structure": "a calculated one from the Alexandria database"}, "ground_state": {"method": "r²SCAN", "program": "our DFT code", "energy_above_hull_meV_per_atom": 62, "magnetic_order": "none"}, "notes_on_the_results": {"notes": ["Part of Hf 5d lies far down, among the s bands, which pull its lower mark down to −7.8 eV, so that isn't given as a value.", "Within 1.5 eV of the Fermi level the density of states, per eV and atom and averaged over about 0.1 eV, is highest (1.00) at the lower end of that range. Within 1.5 eV of the Fermi level it is lowest (0.23) at +0.10 eV.", "The remaining notes are on the crystal's structure and ground state.", "Another structure of this formula, one built by analogy in space group P6_3/mmc, lies 38 meV per atom below the crystal."]}, "run_times": {"this_property": ["Our DFT code, r²SCAN single point with density of states (4 atoms, 13×13×13 k-mesh, 23×23×23 k-mesh for the density of states): 17 s on 16 vCPUs (AMD EPYC)."]}}